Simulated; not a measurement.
{"formula": "Sr2Zn3In6", "space_group": "P-62m", "property": "optical response and colour of a metal", "method": {"name": "r²SCAN", "program": "dft", "known_error": "In our tests on 21 metals, its reflectance near 633 nm missed the measured one by 4 percentage points in the median, but by 19 to 28 in copper, TiN and AuAl₂, and in an earlier test by 38 in VN."}, "notes": ["The spectrum is that of independent particles, without local fields or spin–orbit coupling. The free electrons' damping isn't calculated, but taken as 0.1 eV. The transitions between bands are smeared by 0.1 eV, and their lifetimes, which would smooth peaks and dips, are left out.", "A reflectance is a flat surface's at normal incidence, and the colour is that of its mirror reflection in daylight. They and ε are means over polarisations. The film is free-standing and has that mean ε, and the sunlight is AM1.5G. The sphere is far smaller than the wavelength, and a value for a range is a mean over photon energy.", "The lowest plasmon is taken as the first energy at which ε₁ rises through zero with an ε₂ under 2, or under 5 if that zero is sharp. The strongest peak of energy loss can lie far higher. Over 8 eV ε₁ often grazes zero, so the plasmon can be many eV wide, and another zero could have counted. Its energy hasn't been tested against measurement."], "structure": {"cell": {"a": 8.361, "c": 4.6}, "sites": [["Sr", "2c", "1/3", "2/3", 0], ["Zn", "3g", 0.3664, 0, 0.5], ["In", "3f", 0.2027, 0, 0], ["In", "3g", 0.6874, 0, 0.5]], "relaxed_in": "r²SCAN", "starting_structure": "a calculated one from the Alexandria database"}, "values": {"unscreened_plasma_energy_of_free_electrons_eV": 3.36, "least_unscreened_plasma_energy_over_polarisations_eV": 2.8, "polarisation_of_plasmon_and_onset": "along c", "lowest_plasmon_eV": 11.05, "interband_onset_eV": null, "reflectance_percent": {"450 nm": 68, "550 nm": 64, "633 nm": 62, "650 nm": 63}, "permittivity_at_633_nm": {"ε1": -0.59, "ε2": 33}, "interband_ε2": {"0.5 eV": 34, "0.75 eV": 37, "1 eV": 34, "1.25 eV": 36, "1.5 eV": 28, "2 eV": 32, "3 eV": 16, "5 eV": 3.1}, "plasmonic_quality_−ε1/ε2_at_633_nm": 0.02, "colour_CIELAB": {"L*": 84, "a*": -1, "b*": -3, "C*": 3}, "sunlight_absorbed_by_an_opaque_piece_percent": 38, "daylight_through_a_10_nm_film_percent": 13, "width_of_hyperbolic_range_eV": 0.0, "absorption_of_a_small_sphere_in_water_um2_per_um3": {"400 to 700 nm": 9.8, "700 to 1350 nm": 3.6}, "mean_interband_ε2_from_800_to_2500_nm": 34}, "ground_state": {"method": "r²SCAN", "program": "dft", "energy_above_hull_meV_per_atom": 37, "magnetic_order": "none"}, "notes_on_the_results": {"notes": ["The free electrons' plasma energy is 3.36 eV (2.8 across c and 4.3 along c). The plasmon is given for light polarised along c, where the crystal conducts best. That polarisation's ε₁ first rises through zero at 0.70 eV, but with an ε₂ of 38 that is too damped to count as a plasmon. The lowest zero that is sharp, or has little loss, is the plasmon at 11.05 eV.", "Up to 8 eV, the mean ε₂ of the transitions between bands has a local peak of 39 at 1.8 eV. For light polarised along c, the ε₂ of the transitions between bands is already over 1 at 0.3 eV, the lowest energy that is looked at, so no onset is given. A clear window, in which it stays under 1 just above the plasmon, is looked for only where the plasmon lies under 5 eV.", "At 633 nm, by axis, ε is 0.84 + 37i across c and −3.4 + 27i along c.", "The absorption of a small sphere of it in water has no strong, clear peak between 0.5 and 5 eV, but rises to 137 μm² per μm³ by 5 eV. The sphere's plasmon needs ε₁ near −3.5 and a small ε₂.", "From 1.73 eV to 2.06 eV, ε₁ is negative for one polarisation and positive for another, and that is the widest of several such stretches. But to count as hyperbolic it has to be larger in size than ε₂ in both, and no such range is 0.05 eV wide. Within that stretch it comes nearest at 1.84 eV, where ε is 6.2 + 42i across c and −4.1 + 30i along c."]}, "run_times": {"this_property": ["r²SCAN single point with independent-particle optics (11 atoms, 270 k-points, 155 bands, k·p interpolation between the k-points): 2.2 min on 4 vCPUs (AMD EPYC)."]}}